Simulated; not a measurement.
{"formula": "NiPo", "space_group": "P6_3/mmc", "property": "phonon-limited electrical resistivity", "method": {"name": "Harmonic phonons and their coupling to the electrons by linear response in PBEsol, with spin–orbit coupling, and then the Boltzmann equation, whose result our own script scales to the converged plasma energy", "program": "dft", "known_error": "In our tests on 16 heavy metals it gave 0.6 to 1.3 times the measured resistivities, and typically 0.85 times."}, "notes": ["The mesh of phonons stands for a supercell 12 Å wide. The electrons' smearing of 0.4 eV, with which the phonons were calculated, can hide a weak charge-density wave. For the sums over the Fermi surface, the phonons and their coupling were interpolated onto a much denser mesh.", "The resistivity that is given without an axis is the inverse of the conductivity's mean over directions, the mean free path is a mean too, and the plasma energy a root mean square.", "Spin fluctuations are left out, and if they are strong here they would add to the resistivity.", "In our tests on 19 superconductors, which were without spin–orbit coupling, λ in PBEsol missed the value inferred from experiment by a factor of 1.4 on average.", "It's in PBEsol since we don't run r²SCAN's linear response with spin–orbit coupling.", "The remaining notes are on the crystal's structure and ground state.", "Nearly all the compounds of Po from which the hull is built are copies of like elements' compounds, so a missing competing phase is likelier than usual."], "caution": "Some of these results are doubtful; see the notes after them.", "structure": {"cell": {"a": 4.171, "c": 5.358}, "sites": [["Ni", "2a", 0, 0, 0], ["Po", "2c", "1/3", "2/3", 0.25]], "relaxed_in": "r²SCAN", "starting_structure": "a calculated one from the Materials Cloud three-dimensional crystals database, as copied in the data set Massive Atomic Diversity"}, "values": {"resistivity_300K_microohm_cm": 22, "resistivity_by_axis_300K_microohm_cm": {"a": 22, "c": 21}, "resistivity_rise_300K_percent_per_K": 0.35, "resistivity_77K_microohm_cm": 4.2, "resistivity_of_8nm_wire_along_best_of_three_axes_300K_microohm_cm": 38, "current_weighted_mean_free_path_300K_nm": 6.2, "drude_lifetime_300K_fs": 9.9, "electronic_thermal_conductivity_by_wiedemann_franz_300K_W_per_m_K": 34, "plasma_energy_eV": 4.8, "plasma_energy_by_axis_eV": {"a": 4.7, "c": 4.9}, "root_mean_square_fermi_speed_1e6_m_per_s": 0.48, "states_of_both_spins_at_fermi_level_per_eV_per_atom": 0.73, "electron_phonon_coupling_lambda": 0.43, "transport_electron_phonon_coupling": 0.44, "phonon_energy_below_which_half_of_the_transport_coupling_lies_meV": 12, "phonon_energy_below_which_half_of_the_resistivity_at_77K_lies_meV": 11}, "ground_state": {"method": "r²SCAN", "program": "dft", "energy_above_hull_meV_per_atom": 102, "magnetic_order": "none"}, "notes_on_the_results": {"notes": ["A separate calculation in r²SCAN, without spin–orbit coupling, gave 14 μΩ cm at 300 K, so either value may be well off.", "The values aren't for the structure given, but for the one to which it relaxes again in PBEsol without spin–orbit coupling, where its volume is 3.0% smaller.", "The density of states is averaged over much less than 0.1 eV, and a mean over that range differs from it.", "In μΩ cm, the resistivity is 1207 times the transport coupling, λ_tr, over the square of the plasma energy in eV, times 0.98 for how fully 300 K excites the phonons, and times 0.95 for the rest: the current favours the states that scatter least, and the bands change within kT of the Fermi level. The rise with temperature and the value at 77 K are by Ziman's formula, which at 77 K lay 10 to 80% above the full Boltzmann equation in our tests.", "The wire is a square one along a, the best of three directions at right angles, whose walls scatter every electron diffusely. Wires in other directions may differ: in our two tests on cubic metals, they gave up to 7% more in NiAl, and about twice as much in ReO₃.", "The mean free path isn't scaled to the converged plasma energy, and its convergence with the mesh for the Fermi surface wasn't checked. With an eighth of the points on the mesh for the Fermi surface, the resistivity comes out within 1%, and changes by up to 2% along single directions, and the wire's differs by under 1%. The full mesh's density of states is within 3% of the converged one. The phonons' own mesh wasn't refined. The phonons were calculated directly at none of the wavevectors that would double the primitive cell, so an instability there could be missed.", "The remaining notes are on the crystal's structure and ground state.", "Another structure of this formula, one built by analogy with a form of NiTe, in space group R-3m, lies 10 meV per atom below the crystal."]}, "run_times": {"this_property": ["PBEsol single point (4 atoms, 180 k-points): 3 s on 4 vCPUs (Intel Xeon).", "PBEsol relaxation, 2 runs (4 atoms): 42 s (567 k-points, 10 steps) and 2.5 min (3,328 k-points, 9 steps) on 4 vCPUs (Intel Xeon).", "PBEsol+SOC DFPT electron–phonon coupling with its ground state, Boltzmann resistivity and Eliashberg equations (4 atoms, 9×9×9 k-mesh, 3×3×3 q-mesh, 20×20×20 fine k- and q-mesh): 23 min on 60 vCPUs (Intel Xeon).", "Together these used 23 vCPU-hours."]}}